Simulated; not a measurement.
{"formula": "YZnAsO", "space_group": "P4/nmm", "property": "point defect", "of": {"defect": "Nd on Y's site"}, "method": {"name": "HSE06 supercell at one k-point, with the atoms held where r²SCAN left them after a search in PBEsol, and corrected for its size, with the 4f electrons of Nd held in the core, as many as Nd³⁺ has", "program": "VASP 6.6.1, with our DFT code for the band gap and the permittivities, and pydefect 0.10.1 for the correction", "known_error": "This sort of defect wasn't checked systematically, but donors' levels deeper than 0.1 eV were 0.3 eV from measured ones on average, and anion vacancies' 0.5 eV; any level at which the 4f shell of Nd gains or loses an electron is missing, and so is any charge that needs one."}, "notes": ["Charges from +2 to −2 were calculated, in a supercell of 64 atoms whose images lie 11.1 Å apart. There, at one mean-value k-point, away from Γ, VASP relaxed 13 defect structures with PBEsol, and then, with r²SCAN, the best at each charge that the defect held. A relaxation stops, often at its first step in the second functional, once it is predicted to gain under 4 meV more in the first or 8 meV in the second, and that gain is counted. One that runs out of steps may have up to 50 meV left. The size correction (after Kumagai and Oba) uses a static permittivity of 18 to 29 by axis.", "VASP then ran HSE06 on one of the defect's structures and on the perfect cell, with the atoms held. Those are the states that were stable in r²SCAN or might become so, and the hybrid hasn't tested any other charge. The valence-band top is the perfect cell's highest level, moved by r²SCAN's step from its k-point to the true top, and the gap of 1.8 eV is HSE06's by our DFT code.", "The 4f electrons of Nd are held in the core, so any band edge, level or trapping that they would bring is left out.", "An electron that might trap itself beside it wasn't sought. Only the nearest neighbours are listed, so longer bonds may be left out.", "The remaining notes are on the crystal's structure and ground state.", "The gap in r²SCAN is typically 20 to 30% too narrow, by our tests."], "values": {"host_band_gap_eV": 1.79, "stable_charges": [0], "transition_levels": []}, "structure": {"origin_choice": 2, "cell": {"a": 3.938, "c": 8.88}, "sites": [["Y", "2c", 0.25, 0.25, 0.3783], ["Zn", "2a", 0.75, 0.25, 0], ["As", "2c", 0.25, 0.25, 0.8197], ["O", "2b", 0.75, 0.25, 0.5]], "relaxed_in": "r²SCAN", "starting_structure": "a calculated one from the Materials Project"}, "ground_state": {"method": "r²SCAN", "program": "our DFT code", "energy_above_hull_meV_per_atom": 0, "magnetic_order": "none"}, "notes_on_the_results": {"notes": ["The defect is neutral at every Fermi level, with no level found in the gap. No positive state was found to be stable in the gap. No negative state was found to be stable in the gap.", "Counting from the valence-band top, the study from r²SCAN's energies, in the same gap, has no level in the gap.", "At a charge of 0, it has 4 O at 2.36 Å and 4 As at 3.24 Å, where Y had 4 O at 2.25 Å and 4 As at 3.29 Å."]}, "run_times": {"this_property": ["Our DFT code, r²SCAN single point (8 atoms, 64 k-points): 6 s on 4 vCPUs (AMD EPYC).", "Our DFT code, HSE06 single point with band energies (8 atoms, 64 k-points, bands at 1 k-point): 26 s on 16 vCPUs (AMD EPYC).", "Our DFT code, r²SCAN single point with band energies (8 atoms, 128 k-points, bands at 4 k-points): 5 s on 4 vCPUs (AMD EPYC).", "Our DFT code, r²SCAN DFPT Γ-point phonons, permittivity and Born charges with their ground state (8 atoms, 100 k-points, 500-point k-mesh for the density and further k-points of its own for the field's response): 59 s on 16 vCPUs (AMD EPYC).", "pydefect, finite-size charge corrections, 11 runs: 2 to 4 s each on 4 vCPUs (Intel Xeon), summing to 27 s.", "Its runs, timed or not, include those on the perfect crystal, and the semilocal search for the defect's structures."]}}